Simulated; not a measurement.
{"material": "amorphous SiO₂/largely crystalline HfO₂ with an oxide layer of 75% W and 25% Ce", "family": "dipole layers between amorphous silica and largely crystalline hafnia", "design": {"dopant": "W", "codopant": "Ce", "share": 25}, "added_cations_1e14_per_cm2": {"Ce": 1.81, "W": 5.44}, "method": "Learned potentials made this structure. NEP89 quenched the two films, and PET-MAD relaxed them, and then, with every mass set to 25 u, melted the middle of the stack at 5000 K, held it at 3200 K for 4.5 ps, cooled it to 1400 K in 9 ps and then to 100 K, and relaxed it. r²SCAN at 500 eV (PAW, Γ point, dipole correction) then relaxed it for up to 12 steps, towards 0.12 eV/Å. Atoms tagged 0 stayed where the potentials put them, and those tagged 2 moved as one body. The undoped stacks' and crystalline oxides' values were calculated beforehand in the DFT code, with the same PAW files. A threshold shift is the vacuum step of a blank, which is the same stack with a layer of HfO₂, less this stack's.", "check_against_measurements": "This method missed its check: for six elements, differences between mean shifts were 0.32 V off, where 0.25 was allowed and predicting no change gives 0.44. That supports a large change's direction, and not its size. The other quantities are unchecked. No measured shift was compared for Ce. No measured shift was compared for W.", "limits": "There is no silicon channel, gate metal or fixed charge, and the layer was put at the interface by hand. The potentials have no explicit long-range electrostatics. PET-MAD's energies favour large dipoles more than r²SCAN's do, so it probably exaggerates differences between layers. The slab's free faces can set its gap. The melt's height is fixed by an assumed volume for each oxide, which the added thickness mostly repeats.", "note": "This is one small glass. Its step scatters from glass to glass by 0.6 to 1.2 V, depending on the layer, so only the mean of many is a prediction. A state's shares are as the DFT code divides it among the atoms, and another division would give other shares.", "zero_of_the_shifts": "The blank only adds HfO₂ to HfO₂, which should shift nothing, yet its vacuum step lies 0.26 ± 0.05 V from that of the stack with no layer, for an unknown cause. So the zero of these shifts is unsure by about that much, and those from the blank were mostly more negative than the measured ones.", "threshold_shift_of_all_cells_V": {"mean": -0.38, "standard_error": 0.066, "cells": 123, "mean_from_the_stack_with_no_layer": -0.108}, "r2SCAN": {"vacuum_step_hafnia_less_silica_eV": -1.669, "slab_gap_eV": 1.503, "highest_filled_state_shares": {"O": 0.95, "Si": 0.0, "Hf": 0.05, "Ce": 0.0, "W": 0.0}, "lowest_empty_state_shares": {"O": 0.04, "Si": 0.0, "Hf": 0.0, "Ce": 0.95, "W": 0.0}, "threshold_shift_V": -0.192, "largest_force_left_eV_per_angstrom": 0.955, "dopants": {"Ce": {"effective_coordination_number": 5.22, "oxygen_bond_angstrom": 2.25, "share_of_its_oxygens_on_Si": 0.5, "share_of_its_oxygens_on_Hf": 0.5}, "W": {"effective_coordination_number": 4.57, "oxygen_bond_angstrom": 1.836, "share_of_its_oxygens_on_Si": 0.1, "share_of_its_oxygens_on_Hf": 0.72}}, "Si_O_Si_bridges": 41, "oxygens_on_one_Si": 14, "O_O_bonds": 0}, "structure_from_the_learned_potentials": {"cell_angstrom": [10.5, 10.5, 30.0], "elements": "O O O O Si O Si O O O O O Si O O Si Si Si O Si Si O O O Si O Si O O Si O O O Si O O O O O Si Si O O Si O O O O O Si Si O O O O O O Si Si O Si O O O Si Si O O Si O O Si O Hf Hf O O O O O O O O O O O O Hf O O Hf Hf O O O Hf Hf O O Hf O Hf Hf O Hf Hf Hf Hf O O Hf O Hf O O O O O O O O O O Hf O O O O Hf Hf Hf Hf O O O O Hf O Hf O O Hf O O Ce O O O W W O Ce O O O O O W O O O O O W O O O O O O W O W O", "tags": "010011110010000101000110111100010010000011101100100010111111000110101101212112222211122112221222111211121121112222121111211121222112122222212111111111111111111111111111111111", "positions_angstrom": [[7.958, 3.794, 7.483], [6.159, 8.533, 9.862], [5.118, 6.359, 5.183], [9.864, 5.05, 5.932], [2.809, 9.79, 9.398], [1.216, 3.05, 9.888], [4.709, 2.568, 12.188], [1.338, 10.121, 14.545], [9.252, 0.925, 7.635], [0.346, 1.408, 5.502], [4.689, 4.072, 11.571], [6.62, 9.999, 7.497], [1.799, 3.466, 8.446], [5.679, 4.941, 7.272], [5.818, 0.955, 5.324], [0.386, 9.133, 10.866], [1.825, 1.175, 6.179], [7.286, 0.848, 11.367], [1.164, 7.209, 6.39], [4.845, 2.131, 5.875], [5.746, 4.946, 5.639], [6.097, 3.737, 9.512], [6.678, 1.459, 16.983], [1.703, 10.051, 6.185], [1.944, 1.861, 10.776], [8.571, 4.321, 16.583], [6.495, 7.069, 10.52], [5.226, 6.094, 10.111], [5.318, 7.782, 7.513], [0.31, 5.913, 6.964], [3.46, 8.271, 5.838], [3.198, 2.115, 11.761], [8.858, 8.914, 8.664], [5.643, 9.071, 8.446], [2.045, 9.16, 10.747], [2.117, 8.838, 8.264], [7.311, 4.863, 5.175], [4.976, 3.59, 5.123], [1.847, 2.175, 7.467], [2.095, 8.552, 6.665], [9.209, 7.432, 9.203], [9.531, 0.902, 16.475], [7.767, 0.621, 9.815], [9.296, 1.217, 6.005], [7.349, 6.619, 17.661], [3.399, 4.067, 9.086], [4.357, 10.012, 8.764], [9.771, 6.56, 7.99], [7.91, 6.647, 9.78], [6.4, 3.652, 7.956], [5.002, 7.804, 5.913], [8.697, 2.614, 5.429], [10.402, 7.685, 10.265], [8.28, 0.032, 5.456], [7.2, 9.966, 12.189], [5.876, 1.646, 11.508], [4.637, 0.021, 15.837], [9.021, 10.494, 8.968], [9.973, 2.116, 12.453], [10.103, 9.25, 12.287], [6.719, 10.214, 5.86], [3.318, 1.574, 5.601], [5.481, 2.404, 7.385], [10.212, 1.984, 14.028], [8.696, 10.099, 16.143], [8.514, 4.124, 5.987], [2.457, 0.845, 9.637], [6.064, 8.851, 5.235], [4.726, 4.525, 10.004], [4.965, 2.611, 13.81], [1.253, 4.799, 7.697], [3.794, 7.416, 16.178], [6.323, 2.355, 23.053], [9.099, 9.346, 20.714], [7.788, 2.353, 24.446], [3.17, 3.972, 19.595], [10.26, 4.032, 21.221], [1.07, 5.856, 23.056], [1.07, 9.36, 23.053], [1.072, 2.359, 23.063], [9.046, 9.369, 22.855], [3.834, 7.609, 24.812], [4.992, 0.648, 21.208], [0.806, 3.114, 16.515], [4.82, 5.678, 18.914], [6.64, 4.101, 24.875], [3.797, 9.37, 22.857], [4.715, 2.116, 15.698], [0.186, 9.57, 19.229], [3.832, 4.107, 24.823], [5.21, 7.604, 23.347], [7.792, 5.852, 24.445], [5.436, 2.627, 19.247], [1.395, 7.608, 24.865], [9.048, 2.356, 22.864], [5.204, 0.606, 23.345], [4.08, 2.432, 20.772], [3.258, 8.215, 14.857], [7.408, 8.474, 20.329], [10.454, 0.609, 23.348], [5.303, 8.349, 18.585], [6.529, 6.882, 19.465], [4.624, 9.384, 20.211], [6.645, 7.604, 24.871], [3.749, 5.71, 20.724], [9.045, 7.476, 16.909], [7.792, 9.357, 24.442], [0.753, 1.367, 15.539], [10.262, 0.597, 21.245], [8.074, 9.372, 17.541], [2.542, 5.856, 24.442], [6.319, 9.355, 23.057], [2.541, 2.357, 24.45], [9.08, 4.108, 24.819], [1.779, 0.556, 17.507], [1.388, 0.606, 24.874], [7.574, 4.566, 13.85], [8.02, 2.995, 19.228], [2.698, 9.403, 19.676], [10.206, 4.688, 18.682], [9.079, 0.605, 24.82], [10.172, 7.69, 21.247], [4.961, 4.165, 21.336], [9.738, 5.847, 20.406], [6.637, 0.606, 24.871], [7.356, 9.99, 15.243], [3.83, 0.609, 24.819], [1.392, 4.11, 24.877], [10.457, 7.608, 23.343], [6.036, 9.536, 17.008], [1.51, 7.87, 18.87], [10.456, 4.105, 23.351], [10.015, 7.26, 18.757], [9.047, 5.858, 22.859], [9.084, 7.61, 24.812], [3.8, 5.853, 22.859], [2.541, 9.36, 24.44], [3.797, 2.361, 22.865], [5.204, 4.102, 23.35], [7.857, 5.667, 20.275], [6.321, 5.852, 23.06], [9.319, 2.326, 20.663], [4.928, 7.438, 21.026], [0.117, 6.304, 16.471], [8.274, 8.506, 13.207], [9.488, 6.555, 12.74], [5.641, 0.123, 18.812], [7.97, 0.681, 20.01], [1.261, 0.606, 19.171], [10.288, 4.559, 16.902], [3.708, 10.209, 12.961], [6.565, 5.542, 15.748], [8.501, 1.679, 12.04], [3.404, 2.801, 17.195], [2.746, 7.839, 17.34], [10.356, 10.38, 9.898], [8.039, 6.91, 15.157], [6.845, 1.661, 18.77], [5.376, 7.859, 16.092], [5.475, 3.872, 16.591], [2.113, 5.162, 17.598], [0.747, 1.43, 11.766], [9.913, 3.746, 12.102], [9.25, 4.931, 13.347], [2.854, 1.493, 15.047], [6.828, 7.245, 12.094], [0.065, 1.923, 19.079], [10.34, 4.688, 14.676], [9.697, 8.918, 15.647], [2.014, 6.529, 20.186], [3.69, 4.486, 17.759], [4.053, 5.8, 16.185], [3.126, 10.07, 14.542], [2.428, 1.421, 20.286]]}, "structure_after_r2SCAN": {"cell_angstrom": [10.5, 10.5, 30.0], "elements": "O O O O Si O Si O O O O O Si O O Si Si Si O Si Si O O O Si O Si O O Si O O O Si O O O O O Si Si O O Si O O O O O Si Si O O O O O O Si Si O Si O O O Si Si O O Si O O Si O Hf Hf O O O O O O O O O O O O Hf O O Hf Hf O O O Hf Hf O O Hf O Hf Hf O Hf Hf Hf Hf O O Hf O Hf O O O O O O O O O O Hf O O O O Hf Hf Hf Hf O O O O Hf O Hf O O Hf O O Ce O O O W W O Ce O O O O O W O O O O O W O O O O O O W O W O", "tags": "010011110010000101000110111100010010000011101100100010111111000110101101212112222211122112221222111211121121112222121111211121222112122222212111111111111111111111111111111111", "positions_angstrom": [[7.958, 3.794, 7.483], [6.155, 8.536, 9.864], [5.118, 6.359, 5.183], [9.864, 5.05, 5.932], [2.813, 9.777, 9.393], [1.208, 3.028, 9.881], [4.716, 2.577, 12.134], [1.195, 10.051, 14.427], [9.252, 0.925, 7.635], [0.346, 1.408, 5.502], [4.674, 4.096, 11.561], [6.62, 9.999, 7.497], [1.799, 3.466, 8.446], [5.679, 4.941, 7.272], [5.818, 0.955, 5.324], [0.389, 9.117, 10.851], [1.825, 1.175, 6.179], [7.332, 0.92, 11.318], [1.164, 7.209, 6.39], [4.845, 2.131, 5.875], [5.746, 4.946, 5.639], [6.087, 3.742, 9.511], [6.552, 1.283, 16.77], [1.703, 10.051, 6.185], [1.95, 1.845, 10.76], [8.874, 5.042, 16.603], [6.465, 7.052, 10.483], [5.194, 6.096, 10.067], [5.318, 7.782, 7.513], [0.31, 5.913, 6.964], [3.46, 8.271, 5.838], [3.221, 2.092, 11.723], [8.858, 8.914, 8.664], [5.643, 9.071, 8.446], [2.043, 9.134, 10.733], [2.117, 8.838, 8.264], [7.311, 4.863, 5.175], [4.976, 3.59, 5.123], [1.847, 2.175, 7.467], [2.095, 8.552, 6.665], [9.2, 7.429, 9.196], [9.499, 0.67, 16.325], [7.788, 0.661, 9.776], [9.296, 1.217, 6.005], [7.06, 6.488, 17.454], [3.385, 4.054, 9.078], [4.357, 10.012, 8.764], [9.771, 6.56, 7.99], [7.896, 6.652, 9.769], [6.4, 3.652, 7.956], [5.002, 7.804, 5.913], [8.697, 2.614, 5.429], [10.386, 7.669, 10.268], [8.28, 0.032, 5.456], [7.275, 10.03, 12.121], [5.907, 1.686, 11.47], [4.542, -0.151, 15.645], [9.034, 10.495, 8.957], [10.02, 2.162, 12.422], [10.096, 9.224, 12.264], [6.719, 10.214, 5.86], [3.318, 1.574, 5.601], [5.481, 2.404, 7.385], [10.182, 2.099, 14.017], [8.661, 9.856, 16.044], [8.514, 4.124, 5.987], [2.442, 0.826, 9.622], [6.064, 8.851, 5.235], [4.708, 4.524, 9.98], [4.962, 2.589, 13.759], [1.253, 4.799, 7.697], [3.722, 7.26, 16.008], [6.242, 2.129, 22.847], [9.038, 9.006, 20.396], [7.707, 2.126, 24.239], [3.108, 3.787, 19.338], [10.108, 3.785, 21.043], [0.989, 5.629, 22.85], [0.99, 9.134, 22.846], [0.992, 2.132, 22.856], [8.965, 9.142, 22.649], [3.753, 7.383, 24.605], [4.908, 0.437, 21.012], [0.594, 2.972, 16.558], [4.724, 5.506, 18.727], [6.559, 3.874, 24.669], [3.716, 9.143, 22.65], [4.681, 1.945, 15.591], [0.102, 9.346, 18.906], [3.752, 3.881, 24.616], [5.129, 7.377, 23.14], [7.712, 5.626, 24.238], [5.496, 2.508, 19.147], [1.314, 7.382, 24.658], [8.968, 2.13, 22.657], [5.123, 0.379, 23.139], [4.033, 2.218, 20.561], [3.074, 8.08, 14.743], [7.262, 8.264, 20.233], [10.373, 0.382, 23.141], [5.222, 8.191, 18.407], [6.414, 6.707, 19.319], [4.484, 9.199, 19.998], [6.565, 7.377, 24.665], [3.606, 5.53, 20.522], [8.913, 7.2, 16.831], [7.712, 9.131, 24.235], [0.692, 1.279, 15.478], [10.206, 0.309, 20.999], [7.96, 9.177, 17.421], [2.462, 5.629, 24.235], [6.239, 9.128, 22.85], [2.46, 2.13, 24.244], [8.999, 3.881, 24.612], [1.749, 0.36, 17.302], [1.308, 0.379, 24.668], [7.929, 4.404, 13.992], [8.083, 2.734, 18.868], [2.553, 9.211, 19.455], [10.382, 4.66, 18.699], [8.999, 0.378, 24.614], [10.147, 7.462, 21.102], [4.812, 3.978, 21.139], [9.497, 5.64, 20.373], [6.556, 0.379, 24.664], [7.342, 9.814, 15.102], [3.75, 0.382, 24.612], [1.311, 3.883, 24.67], [10.377, 7.382, 23.137], [5.944, 9.378, 16.834], [1.31, 7.603, 18.557], [10.376, 3.879, 23.144], [9.482, 7.2, 18.848], [8.966, 5.632, 22.653], [9.004, 7.383, 24.606], [3.719, 5.627, 22.653], [2.46, 9.134, 24.234], [3.716, 2.134, 22.658], [5.124, 3.876, 23.144], [7.64, 5.36, 20.106], [6.24, 5.625, 22.853], [9.272, 2.045, 20.432], [4.797, 7.231, 20.816], [0.401, 6.627, 16.884], [8.224, 8.481, 13.142], [9.523, 6.494, 12.796], [5.498, -0.012, 18.6], [7.852, 0.481, 19.837], [1.236, 0.354, 18.974], [10.641, 4.694, 16.938], [3.587, 10.083, 12.842], [6.445, 5.525, 15.52], [8.539, 1.81, 11.957], [3.413, 2.575, 17.084], [2.849, 7.672, 17.286], [10.367, 10.372, 9.892], [7.814, 6.934, 15.004], [6.805, 1.471, 18.573], [5.286, 7.742, 15.838], [5.426, 3.769, 16.512], [2.121, 4.932, 17.234], [0.779, 1.405, 11.787], [10.164, 3.801, 12.118], [9.546, 4.902, 13.451], [2.79, 1.369, 14.921], [6.774, 7.203, 12.067], [0.061, 1.705, 18.902], [10.691, 4.934, 14.809], [9.64, 8.643, 15.607], [1.91, 6.346, 19.91], [3.731, 4.291, 17.56], [4.035, 5.649, 15.948], [2.989, 9.938, 14.415], [2.396, 1.218, 20.07]]}, "run_times": ["melt and quench of 2 cells with the learned potential PET-MAD, 64 runs (174 atoms): 2,205 to 5,605 s each on 4 vCPUs (AMD EPYC, Intel Xeon).", "r²SCAN relaxation, 128 runs (174 atoms): 479 to 16,549 s each on 16 vCPUs (AMD EPYC, Intel Xeon).", "HSE06 single point, 4 runs (174 atoms): 662 to 1,140 s each on 16 vCPUs (AMD EPYC, Intel Xeon)."]}